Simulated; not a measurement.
{"step": "Mo(NH2)(PF3)4* → Mo(NH)(PF3)4* + H*", "face": "β-Mo₂N(001)", "about": "Part of a network of reactions for the thermal atomic layer deposition of Mo2N on itself. The slab was cut from the crystal at rev-vdW-DF2's lattice (a = 4.244, c = 7.987 Å), and is 10.3 Å thick, with its lowest 67% of atoms held and Mo and N outermost. In rev-vdW-DF2 it had the lowest surface energy of 12 endings with the film's own formula, of 8 low-index faces that aren't polar, each in its smallest cell. In rev-vdW-DF2's tests of this slab with Cl, CO and an adatom, a finer k-mesh than the energies' moved an energy of adsorption by up to 0.03 eV (1.3%), a wider cell (where the site was the same) by 0.01 eV (0.4%), and more held layers by 0.01 eV (0.6%), where the percentages are of those energies' mean size. In rev-vdW-DF2 3.5% of the bulk crystal's phonon modes are imaginary, down to 125i cm⁻¹, so it may distort, though this slab didn't. By that functional's static energies this ending would take up more N wherever the film is stable, so a lone fragment here binds to a face that would probably be partly covered. Vibrations are taken on a rigid slab, so by the reduced mass the stretch of a bond to one of its N, other than H's, can be a quarter or more too low. The film is taken to be this form of the crystal, though it may grow in another, or be amorphous.", "method": "Plane-wave PAW DFT in our DFT code. rev-vdW-DF2 made the structures and vibrations, from starts that learned potentials proposed, and r²SCAN+rVV10, optB88-vdW and RPBE are single points on those structures. optB88-vdW is close kin to rev-vdW-DF2, so their agreement shows little, and RPBE has no dispersion, so it binds large fragments too weakly. A star marks what is adsorbed. Each fragment is alone in its cell on a clean face, where a film that grows is crowded and rough. Energies are electronic, with no zero-point energy unless they say so. The slab is Mo108N54, with its lowest 108 atoms held, in a cell of 1.62 nm² by 30 Å, with a dipole correction. Its k-mesh is 2×2 shifted for structures and 2×2 shifted for energies, which are extrapolated from a Gaussian smearing of 0.2 eV. Each energy had a search for lower electronic states. rev-vdW-DF2's also tested for a magnet, and the other methods have spin only where it found one. Wavenumbers are with the slab held still, so by the reduced mass the stretch of a bond to one of its atoms is too low, by up to about half where that atom is much the lighter. Reactants and products are each at their lowest found, and apart, from runs that aren't among those timed here. Atoms count as bonded within 1.22 times the sum of their covalent radii plus 0.1 Å, and hollows of different stacking aren't told apart.", "search": "The learned potential PET-MAD began 18 scans and 40 guesses with the bonds half made, and refined the lowest, which it also tried at 24 other places. Another learned potential climbed from 32 copies of the lowest tops. DFT tried 2 of the lowest paths, and a lower one may exist. Moves between sites and conformers are taken to be faster than the step. One calculator jumped between all these structures, which is the likely cause of any warning on its trajectory's energy.", "known_errors": ["Against 15 barriers of small molecules on Ru, Rh, Ir and NiAl, derived from measurements (three are those of functionals that match molecular beams, one of them RPBE), the mean absolute error was 0.41 eV (46% of the mean size) in rev-vdW-DF2, 0.50 (55%) in r²SCAN+rVV10, 0.35 (39%) in optB88-vdW and 0.16 (18%) in RPBE. On average rev-vdW-DF2 put the 7 from the gas 0.56 eV (77%) too low, the 5 splittings on the surface 0.29 eV (31%) too low and the 3 recombinations 0.28 eV (22%) too high. In rev-vdW-DF2, 29 differences between them of over 0.2 eV (0.87 on average) were 58% off, and 86% had the right sign. So rev-vdW-DF2 missed our pass mark (0.2 eV and 25%, with differences under 50% off and 85% right in sign). RPBE met it. Trends between faces are barely tested. No measured case had a halogen, a precursor or a large ligand, or was on Mo or a silicide.", "In all 26 whole reactions that were checked against tabulated enthalpies (of metal halides, carbonyls and RuO₄), all four methods put the way from the gaseous precursor to the film too far uphill, by a mean 1.6 to 1.9 eV a molecule (47% to 57% of the mean size). Their spread doesn't show this error, and how it's shared among the steps is unknown.", "A random 162 steps were searched again on PET-MAD alone, about three times as hard and from another seed. In rev-vdW-DF2 its top was over 0.1 eV lower (about 14% of a typical barrier) in 24, and that much higher in 11. Only 10 of the lower ones were converged saddles that lead to the products, and those were at most 0.5 eV lower.", "As a test of the program alone, VASP made r²SCAN+rVV10 single points on the same structures for 1099 steps of smaller fragments without spin. Its barriers differed from our DFT code's by a mean 0.004 eV (0.6% of their mean size), and by at most 0.03."], "outcome": "The top is a saddle that was converged on DFT's forces, with a negative curvature along its mode. DFT relaxations from its two sides gave the structures before and after it. Those could stop at 0.05 eV/Å, so either may be a shelf and no true minimum.", "top_above_the_reactants_eV": {"rev-vdW-DF2": 1.13, "r²SCAN+rVV10": 1.19, "optB88-vdW": 1.21, "RPBE": 1.23, "range": "0.10 eV, 8% of their mean size (0.08 eV without RPBE)"}, "reaction_energy_eV": {"rev-vdW-DF2": -0.08, "r²SCAN+rVV10": -0.05, "optB88-vdW": -0.01, "RPBE": 0.04, "range": "0.12 eV, of values near zero (0.07 eV without RPBE)", "signs": "differ, but only by RPBE's"}, "rates": {"about": "By transition-state theory, at kT/h over the highest in free energy of the top and the two sides, with no tunnelling, diffusion or count of equivalent paths. Where two fragments meet, a constant is per site, and is to be multiplied by both coverages. The adsorbate's atoms vibrate harmonically on a rigid slab, with imaginary modes and those under 50 cm⁻¹ raised to that, which understates the entropy of what is loosely bound.", "°C": [200, 300, 400], "forward": {"rev-vdW-DF2_zero_point_change_to_the_top_eV": -0.21, "rev-vdW-DF2_prefactor_over_the_top_at_300_°C_per_s": "1.1e+13", "log10_rate_constant_per_s": {"rev-vdW-DF2": [3.2, 5.0, 6.2], "r²SCAN+rVV10": [2.6, 4.5, 5.8], "optB88-vdW": [2.4, 4.3, 5.7], "RPBE": [2.1, 4.1, 5.5], "range": [1.1, 0.9, 0.7], "range_without_RPBE": [0.8, 0.7, 0.5]}}, "backward": {"rev-vdW-DF2_zero_point_change_to_the_top_eV": -0.01, "rev-vdW-DF2_prefactor_over_the_top_at_300_°C_per_s": "9.7e+12", "log10_rate_constant_per_s": {"rev-vdW-DF2": [0.2, 2.5, 4.1], "r²SCAN+rVV10": [-0.1, 2.2, 3.9], "optB88-vdW": [0.1, 2.4, 4.0], "RPBE": [0.4, 2.6, 4.2], "range": [0.5, 0.4, 0.3], "range_without_RPBE": [0.3, 0.3, 0.2]}}}, "in_rev-vdW-DF2": {"apart": {"Mo(NH2)(PF3)4*": "Mo to 4 Mo and 1 N; P to 1 Mo (×2); F to 1 Mo (×3); P to 2 Mo; N to 1 Mo", "Mo(NH)(PF3)4*": "Mo to 4 Mo and 1 N; P to 1 Mo (×2); F to 1 Mo (×3); P to 2 Mo; N to 2 Mo", "H*": "H to 4 Mo"}, "along_the_path": {"before": {"eV_against_the_top_on_the_structures_mesh": -1.14, "parting_N18–H19_Å": 1.02, "bonded": "Mo to 4 Mo and 1 N; P to 1 Mo (×2); F to 1 Mo (×3); P to 2 Mo; N to 1 Mo"}, "top": {"eV_against_the_top_on_the_structures_mesh": 0.0, "parting_N18–H19_Å": 1.35, "bonded": "Mo to 4 Mo and 1 N; F to 1 Mo (×3); P to 1 Mo; P to 2 Mo; N to 2 Mo; H to 1 Mo"}, "after": {"eV_against_the_top_on_the_structures_mesh": -0.9, "parting_N18–H19_Å": 2.41, "bonded": "Mo to 4 Mo and 1 N; P to 1 Mo (×2); F to 1 Mo (×3); P to 2 Mo; N to 2 Mo; H to 2 Mo"}}, "at_the_top": {"bonds_to_the_slab_Å": {"Mo1–N(s)": [2.17], "Mo1–Mo(s)": [2.85, 2.88, 3.25, 3.42], "F4–Mo(s)": [2.3], "F6–Mo(s)": [2.32], "P7–Mo(s)": [3.02], "F14–Mo(s)": [2.26], "P15–Mo(s)": [2.3, 3.08], "N18–Mo(s)": [2.12, 2.33], "H19–Mo(s)": [1.97]}, "own_bonds_Å": {"Mo1–P3": 2.26, "F2–P3": 1.6, "P3–F4": 1.7, "P3–F5": 1.59, "Mo1–P7": 2.32, "F6–P7": 1.72, "P7–F8": 1.6, "P7–F9": 1.6, "Mo1–P11": 2.36, "F10–P11": 1.58, "P11–F12": 1.59, "P11–F13": 1.58, "F14–P15": 1.74, "P15–F16": 1.59, "P15–F17": 1.59, "Mo1–N18": 2.23, "N18–H19": 1.35}, "bader_charge_e": -1.54, "bader_charges_e": {"Mo1": 0.8, "F2": -0.8, "P3": 1.96, "F4": -0.8, "F5": -0.78, "F6": -0.8, "P7": 1.89, "F8": -0.79, "F9": -0.81, "F10": -0.79, "P11": 2.24, "F12": -0.79, "F13": -0.78, "F14": -0.77, "P15": 1.84, "F16": -0.79, "F17": -0.81, "N18": -1.17}, "work_function_eV": {"clean": 4.16, "with_it": 4.91}, "d_band_centre_of_the_bonded_atoms_when_clean_eV": -0.3, "largest_move_of_a_slab_atom_Å": 0.24, "wavenumbers_cm-1": "1153i 35 41 47 59 71 74 86 94 105 109 115 118 126 136 155 187 194 202 208 213 217 219 224 225 270 282 299 310 329 334 346 349 357 373 379 383 414 443 464 480 484 491 498 506 525 535 752 756 758 764 773 789 792 810 833 855 869 1336 3350", "structure_Å": "Mo1 0.00 0.00 1.89; F2 -3.12 0.31 3.11; P3 -2.00 -0.74 2.64; F4 -3.15 -1.72 1.87; F5 -2.10 -1.68 3.92; F6 2.24 -2.95 1.94; P7 0.91 -2.03 2.54; F8 1.59 -2.08 3.99; F9 0.02 -3.34 2.77; F10 -0.54 -0.03 5.31; P11 0.21 0.71 4.13; F12 -0.41 2.16 4.37; F13 1.55 0.92 4.94; F14 4.39 2.41 1.91; P15 2.92 1.48 1.99; F16 3.53 0.65 3.21; F17 2.22 2.65 2.82; N18 -0.80 2.02 1.39; H19 -1.98 2.36 0.82; H20 -1.04 2.59 2.21; Mo(s) 0.29 2.59 -0.33; Mo(s) 0.37 -1.69 -0.41; N(s) 0.33 0.39 -0.22; Mo(s) 2.49 0.63 -0.10; Mo(s) -1.87 0.65 -0.17; Mo(s) -3.83 -1.65 -0.33; Mo(s) 2.46 -3.69 -0.25; Mo(s) 4.60 2.60 -0.33"}}, "notes": ["Whatever has over nine atoms other than H is in a wider cell than the rest. Each energy is taken against its own cell's clean slab."], "doubts": ["Some of these results are doubtful; see the notes after them."], "notes_on_the_results": {"doubts": ["Mo(NH)(PF3)4* is 0.65 eV higher in rev-vdW-DF2 in the lowest pose found with no bond past the usual limit."]}, "run_times": ["a search for a fragment's poses with the learned potential PET-MAD (182 atoms): 3,117 s on 16 vCPUs (AMD EPYC).", "a search for a step's saddles with the learned potential PET-MAD (182 atoms): 2,551 s on 16 vCPUs (Intel Xeon).", "rev-vdW-DF2 search for a saddle and its ends in our DFT code, with the learned potential PET-MAD choosing the steps, 2 runs (182 atoms): 4,795 to 15,870 s each on 16 vCPUs (AMD EPYC, Intel Xeon).", "rev-vdW-DF2 relaxation of a slab in our DFT code (162 atoms): 446 s on 16 vCPUs (Intel Xeon).", "rev-vdW-DF2 single point on a slab in our DFT code, with a search for lower electronic states, 3 runs (162 to 182 atoms): 199 to 891 s each on 16 vCPUs (AMD EPYC, Intel Xeon).", "r²SCAN+rVV10 single point on a slab in our DFT code, with a search for lower electronic states, 2 runs (162 to 182 atoms): 348 to 519 s each on 16 vCPUs (AMD EPYC, Intel Xeon).", "optB88-vdW single point on a slab in our DFT code, with a search for lower electronic states, 2 runs (162 to 182 atoms): 111 to 121 s each on 16 vCPUs (AMD EPYC).", "RPBE single point on a slab in our DFT code, with a search for lower electronic states, 2 runs (162 to 182 atoms): 101 to 134 s each on 16 vCPUs (Intel Xeon).", "searches for saddles and their ends with a learned potential, and not DFT (182 atoms): 36 s on one shared H100.", "rev-vdW-DF2 force constants of an adsorbate by finite differences in our DFT code, 4 runs (182 atoms): 1,546 to 7,774 s each on 16 vCPUs (AMD EPYC, Intel Xeon)."]}